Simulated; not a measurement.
{"material": "amorphous SiO₂/largely crystalline HfO₂ with an oxide layer of 75% Na and 25% Ta", "family": "dipole layers between amorphous silica and largely crystalline hafnia", "design": {"dopant": "Na", "codopant": "Ta", "share": 25}, "added_cations_1e14_per_cm2": {"Na": 5.44, "Ta": 1.81}, "method": "Learned potentials made this structure. NEP89 quenched the two films, and PET-MAD relaxed them, and then, with every mass set to 25 u, melted the middle of the stack at 5000 K, held it at 3200 K for 4.5 ps, cooled it to 1400 K in 9 ps and then to 100 K, and relaxed it. r²SCAN at 500 eV (PAW, Γ point, dipole correction) then relaxed it for up to 12 steps, towards 0.12 eV/Å. Atoms tagged 0 stayed where the potentials put them, and those tagged 2 moved as one body. The undoped stacks' and crystalline oxides' values were calculated beforehand in the DFT code, with the same PAW files. A threshold shift is the vacuum step of a blank, which is the same stack with a layer of HfO₂, less this stack's.", "check_against_measurements": "This method missed its check: for six elements, differences between mean shifts were 0.32 V off, where 0.25 was allowed and predicting no change gives 0.44. That supports a large change's direction, and not its size. The other quantities are unchecked. No measured shift was compared for Na.", "limits": "There is no silicon channel, gate metal or fixed charge, and the layer was put at the interface by hand. The potentials have no explicit long-range electrostatics. PET-MAD's energies favour large dipoles more than r²SCAN's do, so it probably exaggerates differences between layers. The slab's free faces can set its gap. The melt's height is fixed by an assumed volume for each oxide, which the added thickness mostly repeats.", "note": "This is one small glass. Its step scatters from glass to glass by 0.6 to 1.2 V, depending on the layer, so only the mean of many is a prediction. A state's shares are as the DFT code divides it among the atoms, and another division would give other shares.", "zero_of_the_shifts": "The blank only adds HfO₂ to HfO₂, which should shift nothing, yet its vacuum step lies 0.26 ± 0.05 V from that of the stack with no layer, for an unknown cause. So the zero of these shifts is unsure by about that much, and those from the blank were mostly more negative than the measured ones.", "threshold_shift_of_all_cells_V": {"mean": -1.334, "standard_error": 0.088, "cells": 127, "mean_from_the_stack_with_no_layer": -1.066}, "r2SCAN": {"vacuum_step_hafnia_less_silica_eV": -0.6, "slab_gap_eV": 3.863, "highest_filled_state_shares": {"Si": 0.05, "O": 0.93, "Hf": 0.0, "Na": 0.01, "Ta": 0.0}, "lowest_empty_state_shares": {"Si": 0.0, "O": 0.39, "Hf": 0.6, "Na": 0.0, "Ta": 0.0}, "threshold_shift_V": -0.648, "largest_force_left_eV_per_angstrom": 0.07, "dopants": {"Na": {"effective_coordination_number": 4.32, "oxygen_bond_angstrom": 2.356, "share_of_its_oxygens_on_Si": 0.79, "share_of_its_oxygens_on_Hf": 0.38}, "Ta": {"effective_coordination_number": 5.44, "oxygen_bond_angstrom": 1.974, "share_of_its_oxygens_on_Si": 0.0, "share_of_its_oxygens_on_Hf": 0.8}}, "Si_O_Si_bridges": 42, "oxygens_on_one_Si": 12, "O_O_bonds": 0}, "structure_from_the_learned_potentials": {"cell_angstrom": [10.5, 10.5, 28.0], "elements": "Si O O O O O O Si O Si O O Si O Si Si O O O O O O O Si O Si Si Si O Si O O Si O Si O O O Si Si O O O O O O Si Si O O O O O O Si Si O O O O O Si Si O O O O Si O Si O Si Hf O O Hf O O Hf Hf Hf O O Hf O O Hf O O O O O O Hf Hf O O Hf O O O O O O O O Hf O O Hf O O Hf Hf O O Hf O O O O O O Hf O Hf O O O Hf O O O Hf Hf Hf Hf O O O O O Hf Hf O Na O O O Ta Na O Na O O Na Ta O Na Na", "tags": "1110101010101110100110010101011000111110100101100001110011010011010000012111122211122211212122121112111211122212212212112221211112122121212122221111111111111111", "positions_angstrom": [[8.474, 3.618, 11.522], [2.662, 10.428, 11.207], [1.624, 8.995, 17.205], [4.388, 4.452, 5.987], [2.708, 3.389, 15.702], [7.135, 4.186, 5.92], [1.717, 5.086, 10.666], [8.097, 5.47, 6.295], [7.743, 2.136, 11.733], [2.338, 1.19, 5.731], [6.31, 1.187, 9.721], [5.652, 2.505, 7.364], [5.428, 7.239, 9.556], [6.798, 6.394, 9.919], [1.683, 2.147, 15.502], [0.326, 8.301, 8.356], [8.023, 9.112, 11.108], [5.387, 7.601, 7.964], [7.51, 8.94, 6.898], [6.181, 0.015, 12.144], [2.087, 7.866, 11.601], [2.685, 3.723, 7.699], [7.8, 0.941, 7.488], [1.089, 3.569, 10.813], [9.202, 10.196, 5.342], [6.381, 1.4, 11.347], [0.176, 9.542, 5.674], [10.343, 7.435, 13.828], [9.549, 5.746, 5.594], [3.741, 2.746, 10.882], [10.13, 3.42, 11.449], [5.148, 8.707, 5.703], [6.307, 1.23, 8.136], [0.181, 9.492, 7.288], [1.701, 9.238, 10.846], [8.128, 4.634, 12.635], [9.694, 7.985, 9.501], [3.974, 6.618, 9.881], [7.355, 5.122, 9.038], [5.132, 10.328, 5.959], [0.575, 2.346, 14.427], [1.743, 5.409, 5.759], [5.978, 4.854, 8.201], [4.185, 4.28, 10.689], [0.517, 6.892, 7.566], [3.524, 1.978, 9.436], [3.26, 5.636, 10.975], [0.481, 6.482, 5.992], [0.49, 7.967, 5.206], [2.345, 2.781, 5.274], [3.814, 0.568, 5.414], [5.561, 8.549, 10.528], [1.636, 8.826, 9.22], [1.339, 1.953, 17.166], [2.765, 4.144, 6.129], [6.256, 7.944, 6.634], [7.915, 3.989, 10.007], [6.512, 8.082, 13.101], [8.501, 5.274, 7.871], [4.932, 2.07, 11.714], [6.557, 0.323, 5.296], [7.849, 10.387, 6.227], [6.565, 8.976, 11.786], [9.622, 7.473, 12.328], [1.267, 0.123, 5.102], [1.029, 2.743, 9.396], [5.297, 0.058, 7.585], [2.272, 2.344, 8.444], [1.971, 1.234, 7.315], [5.749, 4.013, 6.81], [7.004, 6.656, 6.015], [9.497, 8.485, 11.067], [9.866, 2.06, 22.463], [4.527, 7.178, 18.67], [9.717, 0.158, 18.971], [0.478, 5.508, 18.717], [1.824, 0.294, 19.178], [3.468, 3.808, 22.89], [2.026, 7.307, 21.368], [4.617, 5.557, 22.456], [3.116, 3.776, 17.64], [6.12, 6.149, 14.854], [0.862, 8.719, 13.958], [9.864, 5.559, 22.472], [5.866, 5.558, 20.871], [5.908, 0.307, 22.837], [0.092, 1.939, 18.79], [4.542, 3.879, 19.181], [8.717, 7.31, 22.898], [4.256, 9.371, 17.467], [8.72, 0.316, 22.898], [4.101, 8.893, 13.78], [8.718, 3.808, 22.893], [4.615, 9.054, 22.462], [2.958, 7.418, 17.419], [0.616, 9.052, 20.886], [6.517, 0.275, 19.057], [0.385, 9.104, 18.845], [2.02, 5.602, 17.389], [0.659, 3.81, 22.836], [7.132, 5.569, 17.332], [2.574, 0.757, 15.362], [9.142, 2.114, 17.335], [3.144, 9.056, 21.074], [9.657, 5.302, 17.108], [1.741, 3.816, 19.195], [2.57, 7.615, 13.537], [8.395, 2.06, 21.074], [0.66, 0.309, 22.836], [7.281, 7.309, 21.365], [9.738, 3.834, 19.055], [3.468, 7.307, 22.889], [9.867, 9.058, 22.474], [5.714, 5.525, 18.767], [8.394, 9.061, 21.087], [3.14, 5.558, 21.073], [8.447, 7.034, 16.805], [0.623, 2.058, 20.881], [5.269, 3.569, 14.233], [7.042, 7.316, 19.244], [0.614, 5.562, 20.885], [3.147, 2.056, 21.08], [5.909, 3.814, 22.837], [5.733, 2.179, 18.765], [3.469, 0.305, 22.893], [5.928, 8.879, 18.587], [9.711, 7.585, 18.235], [7.147, 3.773, 19.229], [0.945, 6.23, 13.912], [7.282, 0.31, 21.37], [1.668, 7.319, 19.256], [8.393, 5.56, 21.084], [5.908, 7.304, 22.832], [2.798, 0.238, 17.308], [7.279, 3.81, 21.365], [5.494, 7.99, 14.916], [4.615, 2.057, 22.469], [8.013, 4.028, 15.547], [5.869, 2.064, 20.886], [3.623, 7.227, 15.544], [0.658, 7.31, 22.846], [5.869, 9.053, 20.88], [2.03, 3.807, 21.364], [2.031, 0.306, 21.366], [9.224, 7.373, 15.022], [3.815, 0.493, 13.19], [2.299, 2.806, 11.686], [3.995, 1.796, 17.826], [6.732, 8.379, 16.662], [6.1, 4.361, 15.583], [0.502, 0.451, 13.198], [3.577, 6.02, 12.519], [6.174, 5.606, 12.618], [4.676, 4.942, 16.933], [0.13, 9.648, 11.242], [2.973, 4.308, 13.803], [8.369, 3.759, 17.497], [6.472, 2.898, 17.049], [4.008, 10.081, 9.467], [9.832, 4.29, 14.204]]}, "structure_after_r2SCAN": {"cell_angstrom": [10.5, 10.5, 28.0], "elements": "Si O O O O O O Si O Si O O Si O Si Si O O O O O O O Si O Si Si Si O Si O O Si O Si O O O Si Si O O O O O O Si Si O O O O O O Si Si O O O O O Si Si O O O O Si O Si O Si Hf O O Hf O O Hf Hf Hf O O Hf O O Hf O O O O O O Hf Hf O O Hf O O O O O O O O Hf O O Hf O O Hf Hf O O Hf O O O O O O Hf O Hf O O O Hf O O O Hf Hf Hf Hf O O O O O Hf Hf O Na O O O Ta Na O Na O O Na Ta O Na Na", "tags": "1110101010101110100110010101011000111110100101100001110011010011010000012111122211122211212122121112111211122212212212112221211112122121212122221111111111111111", "positions_angstrom": [[8.437, 3.539, 11.484], [2.614, 10.359, 11.182], [1.378, 8.291, 16.878], [4.388, 4.452, 5.987], [2.506, 2.743, 15.364], [7.135, 4.186, 5.92], [1.711, 5.006, 10.571], [8.097, 5.47, 6.295], [7.715, 2.052, 11.714], [2.338, 1.19, 5.731], [6.325, 1.101, 9.715], [5.652, 2.505, 7.364], [5.412, 7.187, 9.538], [6.796, 6.364, 9.92], [1.368, 1.605, 15.225], [0.326, 8.301, 8.356], [7.98, 8.963, 11.176], [5.387, 7.601, 7.964], [7.51, 8.94, 6.898], [6.188, -0.089, 12.164], [2.045, 7.771, 11.536], [2.685, 3.723, 7.699], [7.8, 0.941, 7.488], [1.055, 3.507, 10.781], [9.202, 10.196, 5.342], [6.358, 1.294, 11.344], [0.176, 9.542, 5.674], [10.17, 6.957, 13.616], [9.549, 5.746, 5.594], [3.713, 2.663, 10.889], [10.089, 3.379, 11.398], [5.148, 8.707, 5.703], [6.307, 1.23, 8.136], [0.181, 9.492, 7.288], [1.652, 9.17, 10.85], [8.064, 4.55, 12.592], [9.619, 7.973, 9.406], [3.977, 6.519, 9.838], [7.358, 5.097, 9.036], [5.132, 10.328, 5.959], [0.162, 1.898, 14.29], [1.743, 5.409, 5.759], [5.978, 4.854, 8.201], [4.199, 4.181, 10.662], [0.517, 6.892, 7.566], [3.502, 1.93, 9.423], [3.25, 5.523, 10.912], [0.481, 6.482, 5.992], [0.49, 7.967, 5.206], [2.345, 2.781, 5.274], [3.814, 0.568, 5.414], [5.508, 8.496, 10.512], [1.614, 8.802, 9.219], [1.102, 1.41, 16.902], [2.765, 4.144, 6.129], [6.256, 7.944, 6.634], [7.874, 3.917, 9.97], [6.328, 7.905, 13.065], [8.501, 5.274, 7.871], [4.886, 1.906, 11.657], [6.557, 0.323, 5.296], [7.849, 10.387, 6.227], [6.496, 8.858, 11.796], [9.552, 7.136, 12.086], [1.267, 0.123, 5.102], [0.995, 2.69, 9.362], [5.297, 0.058, 7.585], [2.272, 2.344, 8.444], [1.971, 1.234, 7.315], [5.749, 4.013, 6.81], [7.004, 6.656, 6.015], [9.438, 8.322, 10.998], [9.534, 1.372, 22.128], [4.228, 6.532, 18.372], [9.438, -0.534, 18.583], [0.157, 4.835, 18.372], [1.53, -0.391, 18.813], [3.136, 3.12, 22.554], [1.693, 6.619, 21.032], [4.284, 4.868, 22.12], [2.817, 3.08, 17.346], [5.999, 5.749, 14.723], [0.583, 8.29, 13.903], [9.532, 4.871, 22.136], [5.534, 4.87, 20.535], [5.576, -0.382, 22.502], [-0.214, 1.267, 18.46], [4.236, 3.186, 18.845], [8.384, 6.622, 22.563], [4.025, 8.716, 17.06], [8.387, -0.372, 22.562], [3.877, 8.675, 13.862], [8.385, 3.119, 22.558], [4.282, 8.366, 22.126], [2.678, 6.702, 17.118], [0.283, 8.364, 20.551], [6.233, -0.383, 18.761], [0.105, 8.413, 18.501], [1.71, 4.91, 17.047], [0.327, 3.122, 22.5], [6.867, 4.911, 17.07], [2.134, 0.152, 15.049], [8.85, 1.432, 16.976], [2.811, 8.368, 20.738], [9.371, 4.612, 16.739], [1.428, 3.153, 18.879], [2.39, 7.389, 13.46], [8.063, 1.372, 20.738], [0.327, -0.379, 22.501], [6.949, 6.621, 21.029], [9.416, 3.162, 18.711], [3.135, 6.619, 22.553], [9.534, 8.37, 22.138], [5.415, 4.862, 18.458], [8.062, 8.373, 20.751], [2.808, 4.869, 20.737], [8.159, 6.37, 16.479], [0.29, 1.37, 20.545], [4.93, 3.278, 13.899], [6.718, 6.637, 18.934], [0.282, 4.874, 20.549], [2.814, 1.368, 20.744], [5.576, 3.126, 22.501], [5.443, 1.506, 18.418], [3.136, -0.383, 22.557], [5.628, 8.228, 18.307], [9.43, 6.872, 17.921], [6.84, 3.083, 18.898], [0.831, 5.816, 13.669], [6.95, -0.378, 21.034], [1.375, 6.627, 18.92], [8.061, 4.872, 20.748], [5.575, 6.616, 22.497], [2.507, -0.442, 16.941], [6.947, 3.122, 21.029], [5.259, 7.59, 14.82], [4.282, 1.369, 22.133], [7.7, 3.405, 15.215], [5.536, 1.376, 20.55], [3.397, 6.62, 15.249], [0.326, 6.621, 22.51], [5.536, 8.365, 20.544], [1.698, 3.119, 21.028], [1.699, -0.382, 21.03], [9.016, 6.764, 14.752], [3.669, 0.316, 13.162], [2.262, 2.759, 11.662], [3.719, 1.091, 17.481], [6.565, 7.835, 16.466], [5.828, 3.893, 15.29], [-0.094, -0.074, 13.35], [3.521, 5.896, 12.458], [6.098, 5.47, 12.441], [4.368, 4.353, 16.643], [0.06, 9.483, 11.258], [2.732, 4.259, 13.845], [8.062, 3.071, 17.153], [6.147, 2.289, 16.702], [3.963, 10.047, 9.444], [9.67, 3.958, 14.187]]}, "run_times": ["melt and quench of 2 cells with the learned potential PET-MAD, 64 runs (160 atoms): 1,994 to 6,026 s each on 4 vCPUs (AMD EPYC, Intel Xeon).", "r²SCAN relaxation, 127 runs (160 atoms): 106 to 1,113 s each on 16 vCPUs (AMD EPYC, Intel Xeon).", "HSE06 single point, 4 runs (160 atoms): 590 to 739 s each on 16 vCPUs (AMD EPYC, Intel Xeon)."]}